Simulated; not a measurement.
{"formula": "La2Ni", "space_group": "Cmcm", "property": "optical response and colour of a metal", "method": {"name": "r²SCAN", "program": "dft", "known_error": "In our tests on 21 metals, its reflectance near 633 nm missed the measured one by 4 percentage points in the median, but by 19 to 28 in copper, TiN and AuAl₂, and in an earlier test by 38 in VN."}, "notes": ["The spectrum is that of independent particles, without local fields or spin–orbit coupling. The free electrons' damping isn't calculated, but taken as 0.1 eV. The transitions between bands are smeared by 0.1 eV, and their lifetimes, which would smooth peaks and dips, are left out.", "A reflectance is a flat surface's at normal incidence, and the colour is that of its mirror reflection in daylight. They and ε are means over polarisations. The film is free-standing and has that mean ε, and the sunlight is AM1.5G. The sphere is far smaller than the wavelength, and a value for a range is a mean over photon energy.", "r²SCAN misplaces the f levels of La, so the transitions from or to them are unreliable.", "The lowest plasmon is taken as the first energy at which ε₁ rises through zero with an ε₂ under 2, or under 5 if that zero is sharp. The strongest peak of energy loss can lie far higher. Over 8 eV ε₁ often grazes zero, so the plasmon can be many eV wide, and another zero could have counted. Its energy hasn't been tested against measurement."], "values": {"unscreened_plasma_energy_of_free_electrons_eV": 3.54, "least_unscreened_plasma_energy_over_polarisations_eV": 3.21, "polarisation_of_plasmon_and_onset": "along a", "lowest_plasmon_eV": 10.7, "interband_onset_eV": null, "reflectance_percent": {"450 nm": 56, "550 nm": 61, "633 nm": 62, "650 nm": 62}, "permittivity_at_633_nm": {"ε1": -7.8, "ε2": 19}, "interband_ε2": {"0.5 eV": 87, "0.75 eV": 60, "1 eV": 43, "1.25 eV": 38, "1.5 eV": 29, "2 eV": 18, "3 eV": 11, "5 eV": 4.8}, "plasmonic_quality_−ε1/ε2_at_633_nm": 0.41, "colour_CIELAB": {"L*": 82, "a*": -1, "b*": 4, "C*": 4}, "sunlight_absorbed_by_an_opaque_piece_percent": 35, "daylight_through_a_10_nm_film_percent": 25, "width_of_hyperbolic_range_eV": 0.0, "absorption_of_a_small_sphere_in_water_um2_per_um3": {"400 to 700 nm": 18, "700 to 1350 nm": 4.4}, "mean_interband_ε2_from_800_to_2500_nm": 48}, "structure": {"cell": {"a": 3.839, "b": 12.282, "c": 7.176}, "sites": [["La", "4a", 0, 0, 0], ["La", "4c", 0, 0.2738, 0.25], ["Ni", "4c", 0, 0.61, 0.25]], "relaxed_in": "r²SCAN", "starting_structure": "a calculated one from the Alexandria database"}, "ground_state": {"method": "r²SCAN", "program": "dft", "energy_above_hull_meV_per_atom": 29, "magnetic_order": "none"}, "notes_on_the_results": {"notes": ["The free electrons' plasma energy is 3.54 eV (4.0 along a, 3.4 along b and 3.2 along c). The plasmon is given for light polarised along a, where the crystal conducts best. With the transitions between bands, the lowest plasmon lies at 10.70 eV, where that polarisation's ε₁ rises through zero and ε₂, with the free electrons' part, is 0.51.", "For light polarised along a, the ε₂ of the transitions between bands is already over 1 at 0.3 eV, the lowest energy that is looked at, so no onset is given. A clear window, in which it stays under 1 just above the plasmon, is looked for only where the plasmon lies under 5 eV.", "At 633 nm, depending on the polarisation, it reflects 61% along a, 65% along b and 61% along c, a contrast of 4 points.", "The absorption of a small sphere of it in water has no strong, clear peak between 0.5 and 5 eV, but rises to 105 μm² per μm³ by 5 eV. The sphere's plasmon needs ε₁ near −3.5 and a small ε₂.", "The remaining notes are on the crystal's structure and ground state.", "Another structure of this formula, one from Alexandria in space group C2/m, lies 12 meV per atom below the crystal."]}, "run_times": {"this_property": ["r²SCAN single point with independent-particle optics (6 atoms, 400 k-points, 147 bands, k·p interpolation between the k-points): 3.5 min on 4 vCPUs (Intel Xeon)."]}}